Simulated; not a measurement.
{"formula": "YPdP", "space_group": "P6_3/mmc", "property": "plasma frequency and Fermi velocity", "method": {"name": "r²SCAN", "program": "The DFT code and BoltzTraP2 26.3.1", "known_error": "In our tests on 28 metals, its plasma frequencies missed the measured ones by 13% in the median and were mostly too high, most of all in the magnets Fe and FeSn, at 1.7 and 2.6 times the measured."}, "notes": ["BoltzTraP2 interpolated the bands from 480 irreducible k-points. The sums over the Fermi surface are at 300 K, without spin–orbit coupling. The plasma frequency is Drude's, unscreened. All electrons are taken to have one mean free path λ, which isn't calculated. Correlations that make electrons heavier are left out."], "structure": {"cell": {"a": 4.147, "c": 15.138}, "sites": [["Y", "2a", 0, 0, 0], ["Y", "2b", 0, 0, 0.25], ["Pd", "4f", "1/3", "2/3", 0.131], ["P", "4f", "1/3", "2/3", 0.6196]], "relaxed_in": "r²SCAN", "starting_structure": "a calculated one from the Alexandria database"}, "values": {"plasma_frequency_eV": 2.96, "rms_fermi_velocity_1e5_m_per_s": 4.83, "resistivity_times_mean_free_path_1e-16_ohm_m2": 31.3, "lowest_plasma_frequency_eV": 2.69, "highest_plasma_frequency_eV": 3.08, "resistivity_times_mean_free_path_along_best_axis_1e-16_ohm_m2": 26.0, "resistivity_times_mean_free_path_along_worst_axis_1e-16_ohm_m2": 35.0}, "ground_state": {"method": "r²SCAN", "program": "dft", "energy_above_hull_meV_per_atom": 0, "magnetic_order": "none"}, "notes_on_the_results": {"notes": ["The plasma frequency is 3.08 eV in the ab plane and 2.69 along c, with a root mean square of 2.96. On their own k-mesh, these sums have 0.27 states per eV and atom at the Fermi level.", "The resistivity times λ is 35.0 × 10⁻¹⁶ Ω m² in the ab plane and 26.0 along c, with a harmonic mean of 31.3."]}, "run_times": {"this_property": ["r²SCAN single point with band energies (12 atoms, 300 k-points, bands at 32 k-points): 16 s on 4 vCPUs (Intel Xeon).", "r²SCAN single point with band energies, 6 runs (12 atoms, 300 k-points): from 8 s (bands at 90 k-points) to 25 s (bands at 320 k-points) on 16 vCPUs, summing to 98 s.", "BoltzTraP2, band interpolation and Boltzmann transport, 4 runs (12 atoms, 10 bands): from 4 s (32 irreducible k-points) to 7 s (480 irreducible k-points) on 4 vCPUs (Intel Xeon), summing to 21 s.", "Together these used 29 vCPU-minutes."]}}